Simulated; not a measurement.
{"formula": "Ir3Te2Se4", "space_group": "C2/m", "property": "optical response and colour of a metal", "method": {"name": "r²SCAN", "program": "dft", "known_error": "In our tests on 21 metals, its reflectance near 633 nm missed the measured one by 4 percentage points in the median, but by 19 to 28 in copper, TiN and AuAl₂, and in an earlier test by 38 in VN."}, "notes": ["The spectrum is that of independent particles, without local fields or spin–orbit coupling. The free electrons' damping isn't calculated, but taken as 0.1 eV. The transitions between bands are smeared by 0.1 eV, and their lifetimes, which would smooth peaks and dips, are left out.", "A reflectance is a flat surface's at normal incidence, and the colour is that of its mirror reflection in daylight. They and ε are means over polarisations. The film is free-standing and has that mean ε, and the sunlight is AM1.5G. The sphere is far smaller than the wavelength, and a value for a range is a mean over photon energy. The dip is the lowest clear local minimum from 390 to 750 nm, and its place is only rough.", "The lowest plasmon is taken as the first energy at which ε₁ rises through zero with an ε₂ under 2, or under 5 if that zero is sharp. The strongest peak of energy loss can lie far higher."], "values": {"unscreened_plasma_energy_of_free_electrons_eV": 1.72, "least_unscreened_plasma_energy_over_polarisations_eV": 1.13, "polarisation_of_plasmon_and_onset": "in the direction in which the crystal conducts best", "lowest_plasmon_eV": 0.48, "interband_onset_eV": 0.56, "width_of_clear_window_above_plasmon_eV": 0.08, "reflectance_percent": {"450 nm": 47, "550 nm": 42, "633 nm": 42, "650 nm": 43}, "permittivity_at_633_nm": {"ε1": 14, "ε2": 12}, "dip_in_reflectance": {"wavelength_nm": 720, "reflectance_percent": 42}, "interband_ε2": {"0.5 eV": 0.36, "0.75 eV": 9.6, "1 eV": 19, "1.25 eV": 15, "1.5 eV": 13, "2 eV": 12, "3 eV": 19, "5 eV": 8.9}, "colour_CIELAB": {"L*": 71, "a*": 2, "b*": -5, "C*": 5}, "sunlight_absorbed_by_an_opaque_piece_percent": 56, "daylight_through_a_10_nm_film_percent": 30, "width_of_hyperbolic_range_eV": 0.12, "absorption_of_a_small_sphere_in_water_um2_per_um3": {"400 to 700 nm": 8.1, "700 to 1350 nm": 3.4}, "mean_interband_ε2_from_800_to_2500_nm": 13}, "structure": {"cell": {"a": 19.025, "b": 3.852, "c": 5.27, "beta": 92.65}, "sites": [["Ir", "2a", 0, 0, 0], ["Ir", "4i", 0.3367, 0, 0.5147], ["Te", "4i", 0.4529, 0, 0.2819], ["Se", "4i", 0.1234, 0, 0.2109], ["Se", "4i", 0.2203, 0, 0.7255]], "relaxed_in": "r²SCAN", "starting_structure": "a calculated one from the Open Quantum Materials Database"}, "ground_state": {"method": "r²SCAN", "program": "dft", "energy_above_hull_meV_per_atom": 25, "magnetic_order": "none"}, "notes_on_the_results": {"notes": ["The free electrons' plasma energy is 1.72 eV (2.2 along b, 1.7 at 33° from c and 1.1 at 36° from a). The plasmon is given for light polarised in the direction in which the crystal conducts best. With the transitions between bands, the lowest plasmon lies at 0.48 eV, where that polarisation's ε₁ rises through zero and ε₂, with the free electrons' part, is 4.4. With such a loss a zero counts only if its width is under a fifth of its energy, and this one's width is 0.10 eV, which depends on the assumed damping.", "Up to 8 eV, the mean ε₂ of the transitions between bands has local peaks of 20 at 1.0 eV and 19 at 3.0 eV. For light polarised in the direction in which the crystal conducts best, the ε₂ of the transitions between bands first reaches 1 at 0.56 eV. It stays under 1 from the plasmon up to 0.56 eV, which is a clear window of 0.08 eV, less than the transitions are smeared by.", "At 633 nm, depending on the polarisation, the reflectance runs from 41 to 44%, a contrast of 3 points.", "The absorption of a small sphere of it in water has no strong, clear peak between 0.5 and 5 eV, but rises to 55 μm² per μm³ by 5 eV. The sphere's plasmon needs ε₁ near −3.5 and a small ε₂.", "From 0.3 eV, the lowest energy that is looked at, to 0.42 eV the crystal is hyperbolic: ε₁ is negative for one polarisation and positive for another, and in both larger in size than ε₂. The loss matters least at 0.30 eV, where ε is −30 + 16i along b and 13 + 5.4i nearly perpendicular to the bc plane. Its upper end is set by the negative ε₁, and just beyond it ε is −5.5 + 5.9i along b."]}, "run_times": {"this_property": ["r²SCAN single point with independent-particle optics (9 atoms, 336 k-points, 168-point k-mesh for the optics, 144 bands, k·p interpolation between the k-points): 1.7 min on 4 vCPUs (AMD EPYC)."]}}